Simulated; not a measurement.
{"what": "The passage of one Ti atom through graphene with a 21.8° tilt boundary of pentagons and heptagons.", "series": ["Metals through graphene with a 21.8° tilt boundary of pentagons and heptagons (the metal changes)", "Ti through openings in graphene (the opening changes)"], "method": "Plane-wave PAW DFT in our DFT code, with a smooth cutoff about 390 eV, Gaussian smearing of 0.05 eV, a dipole correction and a search for lower electronic states at each minimum and top. Structures, and every value that names no other method, are from r²SCAN+rVV10 on a shifted 2×2 k-mesh, at its own lattice constant. The values of HSE06+rVV10, rev-vdW-DF2, RPBE are single points at those structures, and not their own minima or saddles. HSE06's rVV10 has our DFT code's own fitted damping. RPBE has no dispersion. Each value under energies includes the change that r²SCAN+rVV10 gave on a shifted 4×4 k-mesh. The periodic cell is neutral, with one guest, and the sheet free-standing, with no substrate, metal film or field. Energies are static, with no zero-point or thermal terms, and with collinear spin and no spin–orbit coupling.", "search": "The learned potential PET-MAD-S 1.6 proposed the structures: it dropped the atom on up to ten spots of each face (or of one, where they're alike) and put it at 16 random places in the sheet, all within 2.3 Å of the defect's middle, and relaxed 15 ways through, of which 1 had its minima relaxed in DFT. The minima and tops given here were then relaxed in r²SCAN+rVV10, with every atom free and the cell fixed, the tops by a climbing elastic band. The atom was also dropped into the widest channel in r²SCAN+rVV10 itself. The path is the lowest over all those hops, which may be joined through copies by symmetry. Hops that looked far lower than the highest weren't climbed. No path was tried on which the atom stays behind in place of one of the sheet's, so a lower route may exist.", "lab_check": "The barriers are unchecked, as we found no measured one for a metal's passage through a known opening. Against related measurements, mostly on supported sheets or bulk crystals, r²SCAN+rVV10 missed two of our marks. Taking a top under the free atom's energy plus 0.3 eV as passable, it gave 4 of 5 reported outcomes (3 of them inferred with DFT's help), but not the only one that was blocked, Au at bilayer silica. For K on graphene it gave a binding 46% (0.46 eV) stronger, and a height just over 7% lower, than those on graphite, against marks of 25% and 7%. It met our marks on 6 bond lengths in graphene's holes (1.2% off on average; 4 are EXAFS fits of N-doped carbon powders) and on adatoms' sites and magnetism (5 of 6 right, but not Co's site).", "known_errors": "The search can miss a lower path or minimum. A second one, with other random starts and twice the effort, moved 5 of 58 random cases' barriers by over 0.1 eV: one down by 0.4 eV (53%), and four up by 8 to 14%. Another learned potential led DFT to a barrier over 0.1 eV lower in 2 of 27 (by 4 to 5%), and to such a deeper minimum in 1 of 28 (by 7% of its binding). Cells about twice as large moved 10 barriers by 0.05 eV on average (1.5% of their mean, but 45% of the smallest), and their binding energies by up to 7%, though the cases that depend most on the k-mesh weren't among them. In 4 cases VASP, on the same structures, differed by up to 0.02 eV in the barrier (at most 8%) and up to 0.13 eV in the binding energy (29% of that one).", "definitions": "A minimum counts if the guest has pulled none of the sheet's atoms from its place and lies within 3.1 Å of the defect's axis, or else only where no other was found. A landing is the lowest such one that an atom dropped from that side relaxed into, which can lie within the sheet, or at which the proposed paths stopped at over 0.5 Å from the middle on that side, if the way from there has the same top. A barrier is the path's top over that landing, so it leaves out the energy to get away again afterwards. The binding energy is the free atom's and the empty sheet's, less that of the deepest minimum that counts, which needn't lie on the path. A height is over the sheet's middle plane, as that lies about the atom. The solid metal is hcp Ti.", "empty_sheet": {"cell": "C96", "unstrained_lattice_constant_A": 2.455, "faces_are_alike": true, "widest_straight_channel_radius_to_the_nuclei_A": 1.54, "buckling_A": 0.11, "cell_moment_muB": {"r²SCAN+rVV10": 0.0, "HSE06+rVV10": 0.0, "rev-vdW-DF2": 0.0, "RPBE": 0.0}, "work_function_of_the_upper_face_eV": 4.41, "about": "The cell holds two opposed boundaries, 9.7 Å apart, and its sides were relaxed before the guest came."}, "free_atom_moment_muB": {"r²SCAN+rVV10": 4.0, "HSE06+rVV10": 2.0, "rev-vdW-DF2": 3.47, "RPBE": 3.67}, "outcome": "In r²SCAN+rVV10 the cell's moment is 2 μB at the upper landing and 0 at the top, so the barrier assumes that the spin changes freely on the way.", "energies": {"barrier_from_above_eV": {"r²SCAN+rVV10": 4.61, "HSE06+rVV10": 5.1, "rev-vdW-DF2": 4.12, "RPBE": 4.03}, "binding_energy_eV": {"r²SCAN+rVV10": 2.5, "HSE06+rVV10": 2.42, "rev-vdW-DF2": 2.75, "RPBE": 2.15}, "top_over_the_free_atom_eV": {"r²SCAN+rVV10": 2.11, "HSE06+rVV10": 2.68, "rev-vdW-DF2": 1.37, "RPBE": 1.88}, "deepest_minimum_over_the_solid_metal_eV": {"r²SCAN+rVV10": 2.38}, "top_over_the_solid_metal_eV": {"r²SCAN+rVV10": 6.99}, "deepest_minimum_over_an_adatom_on_the_perfect_sheet_eV": {"r²SCAN+rVV10": -1.0, "HSE06+rVV10": -1.08, "rev-vdW-DF2": -0.99, "RPBE": -1.02}, "top_over_an_adatom_on_the_perfect_sheet_eV": {"r²SCAN+rVV10": 3.61, "HSE06+rVV10": 4.03, "rev-vdW-DF2": 3.14, "RPBE": 3.01}}, "agreement": {"barrier_from_above": "The 4 functionals span 1.07 eV (23% of r²SCAN+rVV10's value), and agree on the sign.", "binding_energy": "The 4 functionals span 0.60 eV (24% of r²SCAN+rVV10's value), and agree on the sign.", "top_over_the_free_atom": "The 4 functionals span 1.31 eV (62% of r²SCAN+rVV10's value), and agree on the sign."}, "rates": {"about": "log₁₀ of the passages a second of an atom at the upper landing, by Arrhenius's law with an assumed, and not calculated, attempt frequency of 10¹³ per second. It leaves out getting away on the far side, and the atom's leaving by easier ways.", "at_100_C": {"r²SCAN+rVV10": -49.3, "HSE06+rVV10": -55.9, "rev-vdW-DF2": -42.6, "RPBE": -41.4, "spread_in_decades": 14.5}, "at_400_C": {"r²SCAN+rVV10": -21.5, "HSE06+rVV10": -25.2, "rev-vdW-DF2": -17.8, "RPBE": -17.2, "spread_in_decades": 8.0}}, "landing_from_above": {"height_A": 1.5, "nearest_neighbours_A": {"C": [2.23, 2.23, 2.23, 2.29, 2.29, 2.32, 2.32]}, "guest_hirshfeld_moment_muB": 1.54, "guest_bader_charge_e": 1.33, "largest_move_of_a_sheet_atom_A": 0.41, "cell_moment_muB": {"r²SCAN+rVV10": 2.0, "HSE06+rVV10": 2.0, "rev-vdW-DF2": 2.0, "RPBE": 2.0}, "work_function_of_the_upper_face_eV": 3.74}, "top_of_the_path": {"height_A": 0.35, "nearest_neighbours_A": {"C": [1.82, 1.85, 2.08, 2.11, 2.12, 2.15, 2.22]}, "guest_hirshfeld_moment_muB": 0.0, "guest_bader_charge_e": 1.67, "sheet_bonds_opened": ["C–C from 1.49 to 3.17 Å"], "largest_move_of_a_sheet_atom_A": 1.81, "cell_moment_muB": {"r²SCAN+rVV10": 0.0, "HSE06+rVV10": 0.0, "rev-vdW-DF2": 0.0, "RPBE": 0.0}, "work_function_of_the_upper_face_eV": 4.32, "energy_of_bending_the_sheet_alone_eV": 7.97}, "path": {"about": "From above to below, in r²SCAN+rVV10, without the finer mesh. Energies count from the landing from above, and the images' include the smearing's entropy.", "steps": [{"minimum_eV": 0.0, "height_A": 1.5, "nearest_neighbours_A": {"C": [2.23, 2.23, 2.23, 2.29, 2.29, 2.32, 2.32]}}, {"hop": "climbed", "top_eV": 4.65, "images_height_A": [1.5, 1.52, 1.54, 1.51, 0.35, -0.94, -1.48, -1.5, -1.5], "images_eV": [0.0, 0.03, 0.16, 2.0, 4.65, 3.02, 0.51, 0.04, 0.0], "images_cell_moment_muB": [2.0, 2.0, 2.0, 1.9, 0.0, 0.2, 2.0, 2.0, 2.0]}, {"minimum_eV": 0.0, "height_A": -1.5, "nearest_neighbours_A": {"C": [2.23, 2.23, 2.23, 2.29, 2.29, 2.32, 2.32]}}], "crosses_this_far_from_the_axis_A": 0.5}, "structures": {"about": "Cartesian positions in Å, from r²SCAN+rVV10, of the guest and of 24 of the sheet's atoms about its way.", "cell": [[13.051, 0.0, 0.0], [0.0, 19.346, 0.0], [0.0, 0.0, 14.0]], "empty": ["C -2.78 1.10 0.05", "C -1.43 0.72 0.05", "C 0.95 1.38 0.04", "C -0.44 1.71 0.04", "C 1.84 2.52 0.03", "C 1.38 3.87 0.01", "C -0.92 3.08 0.02", "C 3.74 -1.10 0.05", "C 3.26 2.38 0.04", "C 3.26 -2.38 0.04", "C -2.31 -3.41 0.02", "C 2.89 0.00 0.06", "C 1.50 0.00 0.05", "C 3.74 1.10 0.05", "C 1.84 -2.52 0.03", "C -0.44 -1.71 0.04", "C 0.95 -1.38 0.04", "C -0.92 -3.08 0.02", "C 0.00 -4.16 0.01", "C 1.38 -3.87 0.01", "C -1.43 -0.72 0.05", "C -3.64 0.00 0.06", "C -2.78 -1.10 0.05", "C -3.27 -2.38 0.04"], "landing_from_above": ["Ti -0.10 0.00 1.26", "C -2.81 1.11 -0.28", "C -1.45 0.72 -0.35", "C 0.95 1.39 -0.22", "C -0.45 1.72 -0.25", "C 1.86 2.54 -0.12", "C 1.39 3.87 -0.04", "C -0.92 3.10 -0.11", "C 3.75 -1.11 -0.20", "C 3.26 2.39 -0.13", "C 3.26 -2.39 -0.13", "C -2.32 -3.41 -0.10", "C 2.91 0.00 -0.23", "C 1.52 0.00 -0.28", "C 3.75 1.11 -0.19", "C 1.86 -2.54 -0.12", "C -0.45 -1.72 -0.26", "C 0.95 -1.39 -0.22", "C -0.92 -3.10 -0.13", "C 0.00 -4.16 -0.05", "C 1.39 -3.87 -0.05", "C -1.45 -0.72 -0.36", "C -3.65 0.00 -0.27", "C -2.81 -1.11 -0.28", "C -3.28 -2.38 -0.17"], "top_of_the_path": ["Ti 0.43 -0.31 0.75", "C -2.75 1.07 0.38", "C -1.39 0.69 0.40", "C 1.07 1.65 1.20", "C -0.36 1.76 0.69", "C 1.93 2.71 0.86", "C 1.43 3.97 0.51", "C -0.88 3.12 0.51", "C 3.65 -1.10 0.67", "C 3.33 2.46 0.80", "C 3.19 -2.35 0.19", "C -2.38 -3.44 -0.39", "C 2.94 0.07 1.13", "C 1.72 0.45 1.78", "C 3.80 1.15 0.84", "C 1.83 -2.61 -0.23", "C -0.50 -1.84 -0.43", "C 0.89 -1.61 -0.49", "C -1.00 -3.17 -0.47", "C -0.03 -4.21 -0.48", "C 1.37 -3.94 -0.37", "C -1.45 -0.79 0.00", "C -3.62 -0.01 0.17", "C -2.82 -1.12 -0.04", "C -3.32 -2.38 -0.24"]}, "run_times": ["relaxation with r²SCAN+rVV10 in our DFT code (2 atoms): 4 s on 8 vCPUs (AMD EPYC).", "starting structures, relaxed by the learned potential PET-MAD-S 1.6 (96 atoms): 95 s on 4 vCPUs (AMD EPYC).", "relaxation with r²SCAN+rVV10 in our DFT code (96 atoms): 37 s on 16 vCPUs (AMD EPYC).", "r²SCAN+rVV10 relaxations in our DFT code, with searches for lower electronic states, 7 runs (96 to 97 atoms): 43 to 338 s each on 16 vCPUs (AMD EPYC).", "a search for resting places and paths, by the learned potential PET-MAD-S 1.6 (97 atoms): 1,180 s on 8 vCPUs (AMD EPYC).", "r²SCAN+rVV10 climbing elastic band in our DFT code, with a search for lower electronic states at its top (97 atoms): 2,061 s on 16 vCPUs (AMD EPYC).", "single points in our DFT code, with searches for lower electronic states, by r²SCAN+rVV10, rev-vdW-DF2, RPBE, 4 runs (1 to 97 atoms): 294 to 467 s each on 16 vCPUs (AMD EPYC).", "HSE06+rVV10 single point in our DFT code, started from r²SCAN+rVV10's, with searches for lower electronic states, 4 runs (1 to 97 atoms): 14 to 47 s each on one H200.", "single points in our DFT code, with searches for lower electronic states, by r²SCAN+rVV10 (96 atoms): 179 s on 16 vCPUs (AMD EPYC).", "r²SCAN+rVV10 single points of the free atom in our DFT code, from 2 starts of its spin, with searches for lower electronic states (1 atoms): 82 s on 8 vCPUs (AMD EPYC 9755).", "rev-vdW-DF2 single points of the free atom in our DFT code, from 2 starts of its spin, with searches for lower electronic states (1 atoms): 89 s on 8 vCPUs (AMD EPYC 9755).", "RPBE single points of the free atom in our DFT code, from 2 starts of its spin, with searches for lower electronic states (1 atoms): 141 s on 8 vCPUs (AMD EPYC 9755).", "HSE06+rVV10 single points of the free atom in our DFT code, from 2 starts of its spin, with searches for lower electronic states (1 atoms): 354 s on 8 vCPUs (AMD EPYC 9755).", "r²SCAN+rVV10 relaxation of the solid metal in our DFT code (2 atoms): 17 s on 8 vCPUs (AMD EPYC)."]}